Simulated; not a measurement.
{"formula": "P2Te2O9", "space_group": "Cc", "property": "large polarons", "method": {"name": "r²SCAN, by Fröhlich's model and Feynman's solution of it, from the band masses, the Born charges and the vibrations at Γ", "program": "dft", "known_error": "In our tests on six simple semiconductors and halides, the electrons' coupling lay within 20% of the value that follows from measurements in five (listed by Devreese, arXiv:cond-mat/0004497) and was half of it in CuCl (whose measured phonon we took from memory), and holes, edges of d or f bands and compounds of Pb, Bi or Po weren't tested."}, "notes": ["Spin–orbit coupling is left out. Where an edge is made of the levels of Te, other than s levels, it can change that carrier's mass severalfold, and the other values change with the mass.", "Masses are in electron masses, at the polar phonons' energy from each band edge, and α is the Fröhlich coupling. The model leaves out short-range forces, which can trap a carrier whatever its α.", "Here k is in the reciprocal vectors of the cell that is given.", "The remaining notes are on the crystal's structure and ground state.", "The gap in r²SCAN is typically 20 to 30% too narrow, by our tests.", "With spin–orbit coupling a gap in r²SCAN is usually too narrow, so it needn't be nearer the real one than the gap without."], "structure": {"cell": {"a": 5.373, "b": 13.675, "c": 9.606, "beta": 103.4}, "sites": [["P", "4a", 0, 0.0971, 0], ["P", "4a", 0.0588, 0.1832, 0.5913], ["Te", "4a", 0.0252, 0.4697, 0.0574], ["Te", "4a", 0.256, 0.2104, 0.2947], ["O", "4a", 0.0051, 0.2039, 0.9519], ["O", "4a", 0.0103, 0.1909, 0.4268], ["O", "4a", 0.0411, 0.2831, 0.6618], ["O", "4a", 0.0736, 0.0934, 0.1651], ["O", "4a", 0.1932, 0.0352, 0.9415], ["O", "4a", 0.2297, 0.4455, 0.4416], ["O", "4a", 0.3296, 0.1407, 0.6469], ["O", "4a", 0.3566, 0.3842, 0.1314], ["O", "4a", 0.4754, 0.1082, 0.3872]], "relaxed_in": "r²SCAN", "starting_structure": "a measured one from the Crystallography Open Database"}, "values": {"electron_frohlich_coupling": 6.34, "electron_polaron_binding_meV": null, "electron_polaron_mass_m_e": null, "hole_frohlich_coupling": 5.24, "hole_polaron_binding_meV": 385, "hole_polaron_mass_m_e": null, "mean_longitudinal_polar_phonon_meV": 68}, "ground_state": {"method": "r²SCAN", "program": "dft", "energy_above_hull_meV_per_atom": 0, "magnetic_order": "none"}, "notes_on_the_results": {"notes": ["ε∞ is 3.65 and ε₀ is 15.1, and 1/ε∞ − 1/ε₀, as a mean over directions, is 0.207. The longitudinal polar modes that screen most lie between 38 and 140 meV. One mean stands for them only roughly.", "Electrons, at a point near k = (0.09, 1, 0.16): the conductivity mass is 5.1, and α uses ⟨√m⟩² = 4.2. Summed over the polar modes, α is 6.34, and with a mean phonon of 67 meV the length √(ħ/2mω) is 3.7 Å. The polaron is bound by 482 meV, and its mass is 46. The polaron's binding and mass count as no value, since so strongly coupled a carrier may well trap itself and hop, which a large polaron's model doesn't describe.", "Holes, at the zone-boundary point k = (0, 1, 0): the conductivity mass is 3.2, and α uses ⟨√m⟩² = 2.9. Summed over the polar modes, α is 5.24, and with a mean phonon of 68 meV the length √(ħ/2mω) is 4.4 Å. The polaron is bound by 385 meV, and its mass is 15. With the band's anisotropy, the coupling adds to the polaron's mass, to first order, as α = 5.57 would in a round band. The polaron's mass counts as no value, since at so strong a coupling it rises steeply with any error in α, and the carrier may trap itself. Another valley at a point near k = (0.46, 0, 0.12), 0.07 eV further from the gap, is left out.", "Each band within 0.12 eV of an edge is calculated out to 0.4 Å⁻¹ from it, and interpolated smoothly between the calculated directions. The conductivity mass is from the carriers' mean squared speed in those bands, by Boltzmann's weights. Their kT is set to two fifths of the phonons' energy, so that a parabolic band's current would be carried at that energy.", "For the coupling and the range of masses, a band is taken as a parabola in each direction, which understates α and the polaron's mass where it flattens further out. Where it doesn't reach the phonons' energy, the parabola is fitted where it comes nearest to that, and is rough. In the coupling, a split-off band counts by its Boltzmann factor at 300 K, or is left out if it's over 0.04 eV away and flat in some direction. A polaron's mass is the conductivity mass times the factor that Feynman's whole solution gives for the ellipsoid that best fits its band."]}, "run_times": {"this_property": ["r²SCAN DFPT Γ-point phonons, permittivity and Born charges with their ground state (26 atoms, 30 k-points, further k-points of its own for the field's response): 74 s on 16 vCPUs (AMD EPYC).", "r²SCAN single point with band energies, 3 runs (26 atoms, 30 k-points): from 9 s (bands at 15 k-points) to 51 s (bands at 197 k-points) on 16 vCPUs, summing to 96 s.", "r²SCAN single point with band energies, 4 runs (26 atoms, 30 k-points): from 18 s (bands at 1 k-point) to 62 s (bands at 15 k-points) on 4 vCPUs, summing to 2.3 min.", "Together these used 54 vCPU-minutes."]}}